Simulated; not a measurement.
{"formula": "Y2NiZnSi2", "space_group": "Pmm2", "property": "electric field gradients and quadrupole couplings", "method": {"name": "r²SCAN", "program": "our DFT code", "known_error": "In our tests on 74 crystals, 83 quadrupole couplings of various elements lay typically 10% from the measured ones, and within 25% four times in five, though small ones can be far off."}, "notes": ["The gradients are for atoms at rest. Vzz is the tensor's principal value of largest size. A coupling is the size of eQVzz/h, for the isotope's tabulated quadrupole moment Q (Stone, IAEA, INDC(NDS)-0833, 2021). A site's number counts its element's sites in the structure's order.", "The gradient at Ni is less sure than the known error says. In our repeats of gradients over 0.3 × 10²¹ V/m² that passed our other checks, our DFT code's and VASP's sizes differed by over a quarter at 17 of 48 sites of Ni and 12 of 44 of Ir, against 4% of all others."], "caution": "Some of these results are doubtful; see the notes after them.", "structure": {"cell": {"a": 4.075, "b": 4, "c": 6.975}, "sites": [["Y", "1a", 0, 0, 0], ["Y", "1b", 0, 0.5, 0.4826], ["Ni", "1c", 0.5, 0, 0.3197], ["Zn", "1d", 0.5, 0.5, 0.825], ["Si", "1c", 0.5, 0, 0.6429], ["Si", "1d", 0.5, 0.5, 0.1663]], "relaxed_in": "r²SCAN", "starting_structure": "a calculated one, made by putting other elements into a structure from the Materials Project or the Crystallography Open Database and relaxing it with the learned potential PET-OMat"}, "values": {"sites": {"Y1": {"Vzz_1e21_V_per_m2": -0.54, "asymmetry": 0.23}, "Y2": {"Vzz_1e21_V_per_m2": -1.64, "asymmetry": 0.91}, "Ni": {"Vzz_1e21_V_per_m2": 2.08, "asymmetry": 0.13, "isotope": "61Ni", "quadrupole_coupling_size_MHz": 8.13, "highest_NQR_line_MHz": 4.08}, "Zn": {"Vzz_1e21_V_per_m2": 2.98, "asymmetry": 0.32, "Vzz_axis": "along a", "isotope": "67Zn", "quadrupole_coupling_size_MHz": 8.78, "highest_NQR_line_MHz": 2.58}, "Si1": {"Vzz_1e21_V_per_m2": -1.22, "asymmetry": 0.07}, "Si2": {"Vzz_1e21_V_per_m2": -1.49, "asymmetry": 0.24}}}, "ground_state": {"method": "r²SCAN", "program": "our DFT code", "energy_above_hull_meV_per_atom": 7, "magnetic_order": "none"}, "notes_on_the_results": {"notes": ["At Y1, Y2, Ni, Si1 and Si2, a coarser mesh of k-points may change the gradient by up to a quarter, or by 0.04 × 10²¹ V/m² where it is small.", "Where the asymmetry is near 1, Vzz's sign and axis say little."]}, "run_times": {"this_property": ["Our DFT code, r²SCAN single point with electric field gradients (6 atoms, 3,510 k-points): 29 s on 16 vCPUs (AMD EPYC).", "Our DFT code, r²SCAN single point with electric field gradients (6 atoms, 1,680 k-points): 44 s on 4 vCPUs (AMD EPYC).", "Together these used 11 vCPU-minutes."]}}